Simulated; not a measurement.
{"formula": "MoPd2Zn", "space_group": "P4/mmm", "property": "Bader charges", "method": {"name": "r²SCAN, with Bader's analysis of the density", "program": "our DFT code", "known_error": "In our tests on over 100 crystals, our DFT code's and VASP's mean charges of an element differed by 0.01 e in the median, and by about 0.3 e at most, in perchlorates, where our DFT code's match a calculation with all the electrons."}, "notes": ["A Bader charge is not an oxidation state: in a salt it's usually smaller, and in an alloy it also counts how the atoms share the space.", "Our own script averages the atoms' charges, and gives any maximum of the density on a bond between two like atoms of a non-metal or metalloid to those atoms.", "Electrons between the atoms, as in an electride, count as an atom's unless the density has a maximum there."], "caution": "The crystal's structure or ground state is in some doubt; see the notes after the results.", "values": {"mean_charges_e": {"Mo": 0.68, "Pd": -0.54, "Zn": 0.41}, "mean_basin_volumes_Å3": {"Mo": 14.4, "Pd": 16.1, "Zn": 11.2}}, "structure": {"cell": {"a": 2.772, "c": 7.522}, "sites": [["Mo", "1a", 0, 0, 0], ["Pd", "2h", 0.5, 0.5, 0.2644], ["Zn", "1b", 0, 0, 0.5]], "relaxed_in": "r²SCAN", "starting_structure": "a calculated one from the Alexandria database"}, "ground_state": {"method": "r²SCAN", "program": "our DFT code", "energy_above_hull_meV_per_atom": 96, "magnetic_order": "antiferromagnetic"}, "notes_on_the_results": {"notes": ["The remaining notes are on the crystal's structure and ground state.", "Only some starts reach its moments, and DFT often gives such a metal moments that the real one lacks, so this one's may not be real."]}, "run_times": {"this_property": ["Our DFT code, r²SCAN single point with Bader charges (8 atoms, 1,728 k-points, spin-polarised): 31 s on 16 vCPUs (AMD EPYC)."]}}